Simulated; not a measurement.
{"formula": "ZnScTe", "space_group": "R-3m", "property": "band gap", "method": {"name": "HSE06, without phonons or spin–orbit coupling, but for the values that name the coupling", "program": "dft", "known_error": "In our tests HSE06 closed several narrow gaps, of up to 0.3 eV, and an optical one of 0.75 eV. A zero can also be false where the real crystal has a lower symmetry."}, "notes": ["The calculation keeps the crystal's symmetry, so it could miss a gap that needs orbitals or charges to order, or atoms to pair."], "values": {"band_gap_eV": 0.0, "band_gap_with_spin_orbit_eV": 0.0}, "structure": {"cell": {"a": 4.335, "c": 28.237}, "sites": [["Zn", "6c", 0, 0, 0.1721], ["Sc", "6c", 0, 0, 0.4425], ["Te", "6c", 0, 0, 0.2736]], "relaxed_in": "r²SCAN+rVV10", "starting_structure": "a calculated one from the Alexandria database"}, "ground_state": {"method": "r²SCAN+rVV10", "program": "dft", "energy_above_hull_meV_per_atom": 116, "band_gap_eV": 0.0, "band_gap_with_spin_orbit_eV": 0.0, "magnetic_order": "none"}, "notes_on_the_results": {"notes": ["The valence and conduction bands overlap, by at least 0.67 eV.", "When HSE06 is made self-consistent with spin–orbit coupling, any gap is still under 0.05 eV."]}, "run_times": {"this_property": ["HSE06 single point with band energies (6 atoms, 100 k-points, bands at 5 k-points): 21 s on 16 vCPUs (AMD EPYC).", "HSE06+SOC single point with band energies (6 atoms, 100 k-points, bands at 2 k-points): 2.2 min on 16 vCPUs (AMD EPYC).", "Together these used 40 vCPU-minutes."]}}